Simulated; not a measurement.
{"formula": "CsGdMo2O8", "space_group": "P2/c", "property": "Mössbauer parameters", "of": {"nucleus": "155Gd"}, "method": {"name": "r²SCAN", "program": "dft", "known_error": "In our tests its isomer shifts missed 17 measured ones by 0.02 mm/s on average, of a range of 0.7."}, "notes": ["The parameters are for atoms at rest. Velocities are for the γ ray of 86.5 keV. The coupling is eQVzz, for the ground level's tabulated quadrupole moment Q of +1270 mb (Stone, IAEA, INDC(NDS)-0833, 2021).", "The isomer shift is against a source in SmPd₃, from the density at the nucleus by a straight line that is fitted to the measured shifts of 17 sites. Thirteen of those sites are in closely related silicides, and none is in an oxide. In our tests on three metals, Vzz was 0.4 to 1.6 times the measured one.", "Spin–orbit coupling is left out, which can move the gradients at and beside Gd. In our tests it moved some heavy elements' by next to nothing, and Bi's in Bi₂Se₃ by over half.", "The gradients are those of the magnetic state, whose order, uneven filling of the orbitals or slight distortion can give a site a gradient or an asymmetry that the structure's symmetry forbids.", "The remaining notes are on the crystal's structure and ground state.", "In a wide-gap oxide of Ti, V, Nb, Ta, Mo or W, the gap in r²SCAN is typically 0 to 15% below the measured edge of absorption, by our tests.", "r²SCAN can choose the wrong magnetic order, or give one to a crystal that really has none."], "caution": "The crystal's structure or ground state is in some doubt; see the notes after the results.", "values": {"sites": {"Gd": {"isomer_shift_mm_per_s": 0.57, "quadrupole_coupling_mm_per_s": -5.65, "Vzz_1e21_V_per_m2": -12.8, "asymmetry": 0.06, "Vzz_axis": "along a"}}}, "structure": {"cell": {"a": 9.663, "b": 5.067, "c": 8.094, "beta": 92.84}, "sites": [["Cs", "2e", 0, 0.0563, 0.25], ["Gd", "2f", 0.5, 0.9986, 0.25], ["Mo", "4g", 0.3044, 0.4792, 0.4881], ["O", "4g", 0.1409, 0.3851, 0.9762], ["O", "4g", 0.3134, 0.2656, 0.6625], ["O", "4g", 0.3138, 0.2624, 0.3162], ["O", "4g", 0.4324, 0.2528, 0.9961]], "relaxed_in": "r²SCAN", "starting_structure": "a calculated one from the Materials Project"}, "ground_state": {"method": "r²SCAN", "program": "dft", "energy_above_hull_meV_per_atom": 0, "magnetic_order": "antiferromagnetic", "kind_of_order_is_decided_in_this_method": false}, "notes_on_the_results": {"notes": ["No hyperfine field is given, since in our tests at Eu and Gd its contact part was 3 to 8 times the whole measured field.", "The remaining notes are on the crystal's structure and ground state.", "Learned potentials relaxed some other structures of this formula and put them higher, and DFT didn't calculate them, so one may still be lower.", "The magnetic order is undecided, since the lowest states are too close to rank with confidence."]}, "run_times": {"this_property": ["r²SCAN single point with electric field gradients (24 atoms, 96 k-points, spin-polarised): 95 s on 16 vCPUs (AMD EPYC)."]}}